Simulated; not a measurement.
{"formula": "Cs2SnPoSe2", "space_group": "C2/m", "property": "electric field gradients and quadrupole couplings", "method": {"name": "r²SCAN+rVV10", "program": "dft", "known_error": "In our tests on 74 crystals, 83 quadrupole couplings of various elements lay typically 10% from the measured ones, and within 25% four times in five, though small ones can be far off."}, "notes": ["The gradients are for atoms at rest. Vzz is the tensor's principal value of largest size. A coupling is the size of eQVzz/h, for the isotope's tabulated quadrupole moment Q (Stone, IAEA, INDC(NDS)-0833, 2021). A site's number counts its element's sites in the structure's order.", "Spin–orbit coupling is left out, which can move the gradients at and beside Sn and Po. In our tests it moved some heavy elements' by next to nothing, and Bi's in Bi₂Se₃ by over half.", "We haven't compared a gradient at Po with measurement, so the known error doesn't cover it.", "The remaining notes are on the crystal's structure and ground state.", "Nearly all the compounds of Po from which the hull is built are copies of like elements' compounds, so a missing competing phase is likelier than usual.", "Without spin–orbit coupling, the gap in r²SCAN+rVV10 of a compound of Pb, Bi or Po can be far wider than the real one, as it is in PbTe and Bi₂Te₃.", "With spin–orbit coupling a gap in r²SCAN+rVV10 is usually too narrow, so it needn't be nearer the real one than the gap without."], "caution": "Some of these results are doubtful; see the notes after them.", "structure": {"cell": {"a": 14.533, "b": 7.658, "c": 10.772, "beta": 123.2}, "sites": [["Cs", "4i", 0.0811, 0, 0.3622], ["Cs", "4i", 0.2723, 0, 0.1396], ["Sn", "4i", 0.3844, 0, 0.8106], ["Po", "4i", 0.4096, 0, 0.5718], ["Se", "4g", 0, 0.2488, 0], ["Se", "4i", 0.1973, 0, 0.7631]], "relaxed_in": "r²SCAN+rVV10", "starting_structure": "a guess, made by putting other elements into another crystal's structure, with its cell estimated from like compounds, by learned potentials and a fit to DFT's volumes"}, "values": {"sites": {"Cs1": {"Vzz_1e21_V_per_m2": 5.65, "asymmetry": 0.42, "Vzz_axis": "at 44° to its shortest bond (to Se)", "isotope": "133Cs", "quadrupole_coupling_size_MHz": 0.469, "highest_NQR_line_MHz": 0.099}, "Cs2": {"Vzz_1e21_V_per_m2": 4.81, "asymmetry": 0.96, "Vzz_axis": "at 56° to its shortest bond (to Se)", "isotope": "133Cs", "quadrupole_coupling_size_MHz": 0.399, "highest_NQR_line_MHz": 0.077}, "Sn": {"Vzz_1e21_V_per_m2": -13.5, "asymmetry": 0.74}, "Po": {"Vzz_1e21_V_per_m2": 160, "asymmetry": 0.04}, "Se1": {"Vzz_1e21_V_per_m2": -28.9, "asymmetry": 0.39}, "Se2": {"Vzz_1e21_V_per_m2": 35.1, "asymmetry": 0.16}}}, "ground_state": {"method": "r²SCAN+rVV10", "program": "dft", "energy_above_hull_meV_per_atom": 11, "magnetic_order": "none"}, "notes_on_the_results": {"notes": ["Where the asymmetry is near 1, Vzz's sign and axis say little."]}, "run_times": {"this_property": ["r²SCAN+rVV10 single point with electric field gradients (12 atoms, 100 k-points): 19 s on 16 vCPUs (Intel Xeon)."]}}